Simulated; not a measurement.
{"what": "The passage of one Sb atom through monolayer h-BN with a single N vacancy.", "series": ["Metals through monolayer h-BN with a single N vacancy (the metal changes)", "Sb through openings in monolayer h-BN (the opening changes)"], "method": "Plane-wave PAW DFT in our DFT code, with a smooth cutoff about 510 eV, Gaussian smearing of 0.01 eV, a dipole correction and a search for lower electronic states at each minimum and top. Structures, and every value that names no other method, are from r²SCAN+rVV10 on Γ alone, at its own lattice constant. The values of HSE06+rVV10, rev-vdW-DF2, RPBE are single points at those structures, and not their own minima or saddles. HSE06's rVV10 has our DFT code's own fitted damping. RPBE has no dispersion. The periodic cell is neutral, with one guest, and the sheet free-standing, with no substrate, metal film or field. Energies are static, with no zero-point or thermal terms, and with collinear spin and no spin–orbit coupling.", "search": "The learned potential PET-MAD-S 1.6 proposed the structures: it dropped the atom on up to ten spots of each face (or of one, where they're alike) and put it at 16 random places in the sheet, all within 2.3 Å of the defect's middle, and relaxed 15 ways through, of which 2 had their minima relaxed in DFT. The minima and tops given here were then relaxed in r²SCAN+rVV10, with every atom free and the cell fixed, the tops by a climbing elastic band. The atom was also dropped into the widest channel in r²SCAN+rVV10 itself. The path is the lowest over all those hops, which may be joined through copies by symmetry. Hops that looked far lower than the highest weren't climbed. No path was tried on which the atom stays behind in place of one of the sheet's, so a lower route may exist.", "lab_check": "The barriers are unchecked, as we found no measured one for a metal's passage through a known opening. Against related measurements, mostly on supported sheets or bulk crystals, r²SCAN+rVV10 missed two of our marks. Taking a top under the free atom's energy plus 0.3 eV as passable, it gave 4 of 5 reported outcomes (3 of them inferred with DFT's help), but not the only one that was blocked, Au at bilayer silica. For K on graphene it gave a binding 46% (0.46 eV) stronger, and a height just over 7% lower, than those on graphite, against marks of 25% and 7%. It met our marks on 6 bond lengths in graphene's holes (1.2% off on average; 4 are EXAFS fits of N-doped carbon powders) and on adatoms' sites and magnetism (5 of 6 right, but not Co's site).", "known_errors": "The search can miss a lower path or minimum. A second one, with other random starts and twice the effort, moved 5 of 58 random cases' barriers by over 0.1 eV: one down by 0.4 eV (53%), and four up by 8 to 14%. Another learned potential led DFT to a barrier over 0.1 eV lower in 2 of 27 (by 4 to 5%), and to such a deeper minimum in 1 of 28 (by 7% of its binding). Cells about twice as large moved 10 barriers by 0.05 eV on average (1.5% of their mean, but 45% of the smallest), and their binding energies by up to 7%, though the cases that depend most on the k-mesh weren't among them. In 4 cases VASP, on the same structures, differed by up to 0.02 eV in the barrier (at most 8%) and up to 0.13 eV in the binding energy (29% of that one).", "definitions": "A minimum counts if the guest has pulled none of the sheet's atoms from its place and lies within 3.1 Å of the defect's axis, or else only where no other was found. A landing is the lowest such one that an atom dropped from that side relaxed into, which can lie within the sheet, or at which the proposed paths stopped at over 0.5 Å from the middle on that side, if the way from there has the same top. A barrier is the path's top over that landing, so it leaves out the energy to get away again afterwards. The binding energy is the free atom's and the empty sheet's, less that of the deepest minimum that counts, which needn't lie on the path. A height is over the sheet's middle plane, as that lies about the atom. The solid metal is rhombohedral Sb.", "empty_sheet": {"cell": "B36N35", "unstrained_lattice_constant_A": 2.499, "faces_are_alike": false, "widest_straight_channel_radius_to_the_nuclei_A": 1.39, "buckling_A": 0.49, "cell_moment_muB": {"r²SCAN+rVV10": 1.0, "HSE06+rVV10": 1.0, "rev-vdW-DF2": 1.0, "RPBE": 1.0}, "highest_filled_and_lowest_empty_level_from_the_upper_vacuum_eV": {"r²SCAN+rVV10": [-3.67, -2.22], "HSE06+rVV10": [-3.92, -2.13]}, "about": "This is the lowest form that was found from starts near the plain cut. One whose atoms have hopped to other sites could be lower.", "largest_move_as_the_opening_relaxed_A": 0.35}, "free_atom_moment_muB": {"r²SCAN+rVV10": 3.0, "HSE06+rVV10": 3.0, "rev-vdW-DF2": 3.0, "RPBE": 3.0}, "energies": {"barrier_from_above_eV": {"r²SCAN+rVV10": 6.63, "HSE06+rVV10": 6.44, "rev-vdW-DF2": 6.4, "RPBE": 6.57}, "barrier_from_below_eV": {"r²SCAN+rVV10": 6.63, "HSE06+rVV10": 6.45, "rev-vdW-DF2": 6.4, "RPBE": 6.56}, "binding_energy_eV": {"r²SCAN+rVV10": 4.3, "HSE06+rVV10": 4.55, "rev-vdW-DF2": 4.3, "RPBE": 3.57}, "top_over_the_free_atom_eV": {"r²SCAN+rVV10": 2.33, "HSE06+rVV10": 1.9, "rev-vdW-DF2": 2.1, "RPBE": 2.99}, "deepest_minimum_over_the_solid_metal_eV": {"r²SCAN+rVV10": -1.51}, "top_over_the_solid_metal_eV": {"r²SCAN+rVV10": 5.12}, "deepest_minimum_over_an_adatom_on_the_perfect_sheet_eV": {"r²SCAN+rVV10": -4.13, "HSE06+rVV10": -4.38, "rev-vdW-DF2": -4.12, "RPBE": -3.69}, "top_over_an_adatom_on_the_perfect_sheet_eV": {"r²SCAN+rVV10": 2.49, "HSE06+rVV10": 2.07, "rev-vdW-DF2": 2.27, "RPBE": 2.88}}, "agreement": {"barrier_from_above": "The 4 functionals span 0.23 eV (3% of r²SCAN+rVV10's value), and agree on the sign.", "binding_energy": "The 4 functionals span 0.98 eV (23% of r²SCAN+rVV10's value), and agree on the sign.", "top_over_the_free_atom": "The 4 functionals span 1.09 eV (47% of r²SCAN+rVV10's value), and agree on the sign."}, "rates": {"about": "log₁₀ of the passages a second of an atom at the upper landing, by Arrhenius's law with an assumed, and not calculated, attempt frequency of 10¹³ per second. It leaves out getting away on the far side, and the atom's leaving by easier ways.", "at_100_C": {"r²SCAN+rVV10": -76.5, "HSE06+rVV10": -74.0, "rev-vdW-DF2": -73.4, "RPBE": -75.7, "spread_in_decades": 3.1}, "at_400_C": {"r²SCAN+rVV10": -36.6, "HSE06+rVV10": -35.2, "rev-vdW-DF2": -34.9, "RPBE": -36.2, "spread_in_decades": 1.7}}, "landing_from_above": {"height_A": 1.84, "nearest_neighbours_A": {"B": [2.22, 2.22, 2.22]}, "guest_hirshfeld_moment_muB": 0.0, "guest_bader_charge_e": 0.16, "largest_move_of_a_sheet_atom_A": 1.17, "cell_moment_muB": {"r²SCAN+rVV10": 0.0, "HSE06+rVV10": 0.0, "rev-vdW-DF2": 0.0, "RPBE": 0.0}, "highest_filled_and_lowest_empty_level_from_the_upper_vacuum_eV": {"r²SCAN+rVV10": [-5.73, -2.04], "HSE06+rVV10": [-6.2, -1.85]}}, "landing_from_below": {"height_A": -1.84, "nearest_neighbours_A": {"B": [2.22, 2.22, 2.22]}, "guest_hirshfeld_moment_muB": 0.0, "guest_bader_charge_e": 0.16, "largest_move_of_a_sheet_atom_A": 0.99, "cell_moment_muB": {"r²SCAN+rVV10": 0.0, "HSE06+rVV10": 0.0, "rev-vdW-DF2": 0.0, "RPBE": 0.0}, "highest_filled_and_lowest_empty_level_from_the_upper_vacuum_eV": {"r²SCAN+rVV10": [-5.61, -1.91], "HSE06+rVV10": [-6.09, -1.74]}}, "top_of_the_path": {"height_A": 0.03, "nearest_neighbours_A": {"B": [1.94, 1.94, 1.94]}, "guest_hirshfeld_moment_muB": 0.0, "guest_bader_charge_e": 0.13, "largest_move_of_a_sheet_atom_A": 1.42, "cell_moment_muB": {"r²SCAN+rVV10": 0.0, "HSE06+rVV10": 0.0, "rev-vdW-DF2": 0.0, "RPBE": 0.0}, "highest_filled_and_lowest_empty_level_from_the_upper_vacuum_eV": {"r²SCAN+rVV10": [-4.64, -1.27], "HSE06+rVV10": [-4.93, -1.23]}, "energy_of_bending_the_sheet_alone_eV": 5.89}, "path": {"about": "From above to below, in r²SCAN+rVV10. Energies count from the landing from above, and the images' include the smearing's entropy.", "steps": [{"minimum_eV": 0.0, "height_A": 1.84, "nearest_neighbours_A": {"B": [2.22, 2.22, 2.22]}}, {"hop": "climbed", "top_eV": 6.63, "images_height_A": [1.84, 1.57, 0.03, -1.27, -1.64, -1.77, -1.82, -1.84], "images_eV": [0.0, 0.76, 6.63, 3.17, 1.5, 0.64, 0.21, 0.0], "images_cell_moment_muB": [0, 0, 0, 0, 0, 0, 0, 0]}, {"minimum_eV": 0.0, "height_A": -1.84, "nearest_neighbours_A": {"B": [2.22, 2.22, 2.22]}}], "crosses_this_far_from_the_axis_A": 0.0, "higher_paths_tops_eV": [7.24]}, "structures": {"about": "Cartesian positions in Å, from r²SCAN+rVV10, of the guest and of 24 of the sheet's atoms about its way.", "cell": [[14.996, 0.0, 0.0], [-7.498, 12.987, 0.0], [0.0, 0.0, 14.0]], "empty": ["B -1.09 0.70 0.12", "B -2.47 2.87 -0.01", "N -1.21 2.15 -0.03", "B 1.24 -3.60 -0.13", "B 0.00 -1.43 -0.35", "N 1.23 -2.14 -0.17", "B 1.09 0.70 0.12", "N 2.39 0.00 0.14", "B 0.00 2.91 -0.05", "N 1.21 2.15 -0.03", "N 0.00 4.34 -0.08", "B 2.47 -1.44 0.01", "N 3.73 -2.16 0.04", "B 3.68 0.71 0.12", "B 2.47 2.87 -0.01", "N 3.72 2.15 0.07", "N -3.73 -2.16 0.03", "B -3.68 0.71 0.12", "N -2.39 0.00 0.14", "N -3.72 2.15 0.07", "B -1.24 -3.60 -0.13", "N 0.00 -4.33 -0.15", "B -2.47 -1.44 0.00", "N -1.23 -2.14 -0.17"], "landing_from_above": ["Sb 0.02 0.00 2.29", "B -1.42 0.82 0.82", "B -2.51 2.90 0.10", "N -1.28 2.19 0.39", "B 1.26 -3.62 0.06", "B 0.01 -1.65 0.80", "N 1.26 -2.20 0.35", "B 1.43 0.82 0.79", "N 2.54 0.01 0.34", "B 0.00 2.89 0.31", "N 1.28 2.19 0.36", "N 0.00 4.32 0.07", "B 2.51 -1.45 0.28", "N 3.74 -2.16 0.03", "B 3.76 0.72 0.05", "B 2.51 2.90 0.06", "N 3.75 2.17 -0.02", "N -3.74 -2.16 0.08", "B -3.76 0.72 0.10", "N -2.54 0.01 0.39", "N -3.76 2.17 0.02", "B -1.26 -3.62 0.08", "N 0.00 -4.34 0.00", "B -2.51 -1.45 0.32", "N -1.26 -2.20 0.38"], "landing_from_below": ["Sb 0.00 0.00 -2.28", "B -1.43 0.82 -0.80", "B -2.51 2.90 -0.07", "N -1.28 2.19 -0.37", "B 1.26 -3.62 -0.07", "B 0.00 -1.65 -0.80", "N 1.26 -2.20 -0.36", "B 1.43 0.82 -0.80", "N 2.54 0.01 -0.37", "B 0.00 2.89 -0.30", "N 1.28 2.19 -0.37", "N 0.00 4.32 -0.06", "B 2.51 -1.45 -0.29", "N 3.74 -2.16 -0.05", "B 3.76 0.72 -0.08", "B 2.51 2.90 -0.08", "N 3.75 2.17 -0.01", "N -3.74 -2.16 -0.06", "B -3.76 0.72 -0.07", "N -2.54 0.01 -0.37", "N -3.75 2.17 0.00", "B -1.26 -3.62 -0.08", "N 0.00 -4.34 0.00", "B -2.51 -1.45 -0.30", "N -1.26 -2.20 -0.37"], "top_of_the_path": ["Sb 0.00 0.00 0.74", "B -1.67 0.96 0.99", "B -2.58 2.99 0.28", "N -1.39 2.37 0.78", "B 1.30 -3.73 0.27", "B 0.00 -1.93 0.99", "N 1.36 -2.39 0.78", "B 1.67 0.96 0.99", "N 2.75 0.02 0.78", "B 0.00 2.98 0.62", "N 1.39 2.37 0.78", "N 0.00 4.36 0.17", "B 2.58 -1.49 0.62", "N 3.77 -2.18 0.17", "B 3.88 0.74 0.27", "B 2.58 2.99 0.27", "N 3.80 2.19 0.12", "N -3.77 -2.18 0.17", "B -3.88 0.74 0.28", "N -2.75 0.02 0.78", "N -3.80 2.19 0.12", "B -1.30 -3.73 0.27", "N 0.00 -4.39 0.12", "B -2.58 -1.49 0.62", "N -1.36 -2.39 0.78"]}, "run_times": ["relaxation with r²SCAN+rVV10 in our DFT code (2 atoms): 4 s on 8 vCPUs (AMD EPYC).", "starting structures, relaxed by the learned potential PET-MAD-S 1.6 (71 atoms): 65 s on 4 vCPUs (AMD EPYC).", "r²SCAN+rVV10 relaxations in our DFT code, with searches for lower electronic states, 19 runs (71 to 72 atoms): 63 to 220 s each on 16 vCPUs (AMD EPYC).", "a search for resting places and paths, by the learned potential PET-MAD-S 1.6 (72 atoms): 544 s on 8 vCPUs (Intel Xeon).", "r²SCAN+rVV10 climbing elastic band in our DFT code, with a search for lower electronic states at its top, 2 runs (72 atoms): 205 to 490 s each on 16 vCPUs (AMD EPYC).", "single points in our DFT code, with searches for lower electronic states, by r²SCAN+rVV10, rev-vdW-DF2, RPBE, 5 runs (1 to 72 atoms): 46 to 79 s each on 16 vCPUs (AMD EPYC).", "HSE06+rVV10 single point in our DFT code, started from r²SCAN+rVV10's, with searches for lower electronic states, 4 runs (71 to 72 atoms): 21 to 26 s each on one H200.", "single points in our DFT code, with searches for lower electronic states, by r²SCAN+rVV10 (71 atoms): 74 s on 16 vCPUs (AMD EPYC).", "HSE06+rVV10 single point in our DFT code, started from r²SCAN+rVV10's, with searches for lower electronic states (1 atoms): 23 s on one H100.", "r²SCAN+rVV10 relaxation of the solid metal in our DFT code (2 atoms): 12 s on 8 vCPUs (AMD EPYC)."]}